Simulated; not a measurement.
{"what": "The least recoil energy that knocks Cl off a surface, as in sputtering and in the ion step of plasma atomic layer etching", "surface": "bare TiN(111), ending in Ti, then modified (N replaced by 3 Cl: 6 in the cell, or 6.5 per nm²)", "kick": "It's given to the Cl atom, along the outward normal.", "series": "Other records change the material, its ending, the modifier, its coverage, the kicked atoms or the angle.", "method": "Born–Oppenheimer molecular dynamics in plane-wave PAW DFT, with r²SCAN in VASP, a cutoff of 400 eV and no dipole correction. It has a shifted 2×2 mesh, Gaussian smearing of 0.2 eV, whose free energy it follows, and the PAW files Cl, N, O and Ti_pv.", "search": "The kicked atoms are given one common velocity, and the rest start still, at 0 K. Velocity Verlet moves them on VASP's forces, with no thermostat and a time step that keeps each move under about 0.1 Å. As bonds stretch, the electrons are solved again from spin-polarised starts, and a lower state is taken. A trial near the threshold then goes back to about where that state became the lower. The energy that it still gains is added to the outward motion of the kicked atoms and their ligands. A trial ends once the leading atom has turned back, or has come clear, with whatever it carries, by 2.5 Å more than the covalent radii's sum and at least 4 Å, or by 0.8 Å less once it's over the whole slab and pulled by under 0.2 eV/Å. One that does neither in 1.6 ps or 700 steps, or that nears the slab's next image, counts as not leaving. One that is clear counts as leaving if it has energy to spare. That is its kinetic energy along the normal, less the binding that remains and the numerical drift of the total energy, of which a hot molecule, or one with atoms that weren't kicked, is charged only its rise's share. The binding comes from the slab and the fragment calculated apart, each neutral and as it stands. Kicks are tried until one that takes it off and one that doesn't lie within 6%. That assumes that a stronger kick never does less, which can fail where the atom runs into others or can take them with it. Where that seemed likely, a weaker kick was tried too.", "limits": "This is one site and one direction, and counts only the first flight. What leaves is taken to be neutral, and the electrons stay in their lowest state that was found. Their total spin is free to change, which a real flight may be too quick for, and would then cost more. There are no vibrations, which would spread the threshold, and no spin–orbit coupling, which would lower it for a heavy open-shell atom. It isn't the ion energy at which sputtering begins, since an ion passes on only part of its energy, and that has to be turned outwards.", "check_against_measurements": "Three thresholds in r²SCAN were checked against electron-beam damage. A threshold's largest part is the energy to free an atom, which was checked by 24 elements' cohesive energies, without zero-point or spin–orbit terms. In r²SCAN those are a mean of 0.36 eV (6%) off, and the differences between elements 0.51 eV (25%), of which 94% have the right sign. The three thresholds meet the marks that were set beforehand, and those differences miss theirs, of 20%. Neither check has a surface of this sort, so it's unchecked.", "slab": "Ti₄₈Cl₁₈N₃₀O₁₂, over 93 Å². The slab was cut from the bulk crystal, with 7 atomic layers, of which 4 are Ti. The lowest 3 are held at the bulk's places. A held layer of O covers its back. Of the surface before its modification: This slab's lowest state is magnetic in r²SCAN+rVV10, and more weakly so in RPBE, which wasn't checked against a measurement. The modified layer is the lowest, in r²SCAN+rVV10 in our DFT code, of those that learned potentials proposed after 29,685 trial structures. A plasma leaves a layer that is less ordered, and often thicker. Its lattice is r²SCAN+rVV10's, from our DFT code. Its free atoms were relaxed in r²SCAN in VASP, to a largest force of 0.03 eV/Å.", "threshold_in_r²SCAN": {"eV": 5.88, "between_eV": [5.722, 6.037], "found": "as the middle of those two kicks, to within 2.7%", "the_Cl_leaves_just_above_it_as": "Cl", "ratio_to_the_frozen_removal_energy": 1.43}, "the_kicked_atoms": {"about": "In r²SCAN, before the kick. Bonds are judged by distance, up to 1.25 times the covalent radii's sum, but none is counted between a compound's cations, and only one for an H on a non-metal. Bader's charges scatter by about 0.1 e between like atoms.", "kicked_mass_Da": 35.5, "depth_of_the_Cl_under_the_highest_atom_Å": 1.07, "bonds_to_the_rest_Å": {"Cl–Ti": [2.24]}, "Bader_charges_e": {"the_kicked_Cl": -0.57, "mean_of_the_atoms_that_hold_it": {"Ti": 1.76}}, "the_slab's_moment_μB": 0.65}, "frozen_removal_energy": {"about": "The energy to take the kicked atoms far away with every atom frozen, theirs and the slab's, as single points on the r²SCAN structure. The slab and the free atoms are each neutral, and each the lowest that a few starting spins led to. The other methods start from r²SCAN's electronic states, and only rVV10 has long-range dispersion. Nothing relaxes, so it's more than a desorption energy.", "eV": {"r²SCAN": 4.1, "r²SCAN+rVV10": 4.29, "PBEsol": 4.4, "RPBE": 3.71}, "the_methods": "agree that it costs energy", "spread_eV": 0.69, "spread_%_of_r²SCAN's": 16.9, "moments_in_r²SCAN_μB": {"free Cl": 1, "the slab that is left": 0.63}, "note": "The slab that is left has 0.6 μB in PBEsol and 0.7 μB in RPBE."}, "trials_in_r²SCAN": [{"kick_eV": 5.722, "outcome": "the Cl turned back", "after_fs": 351, "steps_calculated": 136, "highest_rise_Å": 4.64, "drift_of_the_total_energy_%_of_the_kick": -0.3}, {"kick_eV": 6.037, "outcome": "Cl leaves", "after_fs": 157, "steps_calculated": 68, "highest_rise_Å": 5.21, "kinetic_energy_along_the_normal_eV": 0.62, "binding_that_remains_eV": 0.53, "spare_eV": 0.09, "drift_of_the_total_energy_%_of_the_kick": 0.1}], "the_slowest_flight_that_left": {"about": "In r²SCAN, after the kick of 6.037 eV. The rise, the kinetic energy and the pull are along the normal, for the centre of mass of the kicked atoms with any ligands that hung on them, less any that have broken away. Their moment is that within the PAW spheres, which hold only part of it.", "columns": ["fs", "rise_Å", "kinetic_energy_eV", "the_cell's_potential_energy_eV", "pull_back_eV_per_Å", "moment_μB"], "rows": [[9.2, 0.52, 5.79, 0.23, 0.94, 0.02], [19.03, 1.06, 5.11, 0.82, 1.52, 0.02], [27.77, 1.5, 4.4, 1.38, 1.66, 0.03], [39.14, 2.03, 3.52, 2.04, 1.64, 0.04], [51.76, 2.55, 2.69, 2.73, 1.52, 0.08], [65.89, 3.05, 2.0, 3.34, 1.23, 0.18], [81.68, 3.53, 1.48, 3.79, 0.93, 0.25], [101.32, 4.05, 1.08, 4.16, 0.63, 0.32], [123.78, 4.55, 0.81, 4.38, 0.41, 0.37], [146.23, 5.0, 0.66, 4.51, 0.25, 0.42]], "hardest_pull_eV_per_Å": 1.67, "at_a_rise_of_Å": 1.68, "as_Cl_comes_clear": {"angle_from_the_normal_deg": 42, "kinetic_energy_of_its_sideways_motion_eV": 0.48, "kinetic_energy_of_the_slab_eV": 0.42, "largest_move_of_an_atom_of_the_slab_Å": 0.89}}, "least_energy_of_a_particle_that_could_give_the_kick": {"about": "By the kinematics of one elastic head-on collision, from the r²SCAN threshold. They hold only for one direct hit from behind the atom, as by an electron that has crossed a thin foil, and aren't thresholds for a plasma's ions.", "an_ion_eV": {"He": 16.1, "Ne": 6.36, "Ar": 5.9, "Kr": 7.04, "Xe": 8.78}, "an_electron_keV": 87.5}, "tests_of_the_method": {"The frozen removal energy in r²SCAN on a shifted 3×3 mesh": {"eV": 4.1, "difference_eV": 0.0, "difference_%": 0.1}}, "structure": {"about": "In Å, with atoms counted from 0.", "cell": [[10.347, 0.0, 0.0], [-5.174, 8.961, 0.0], [0.0, 0.0, 27.3]], "symbols": ["Ti", "Ti", "Ti", "Ti", "Ti", "Ti", "Ti", "Ti", "Ti", "Ti", "Ti", "Ti", "N", "N", "N", "N", "N", "N", "N", "N", "N", "N", "N", "N", "Ti", "Ti", "Ti", "Ti", "Ti", "Ti", "Ti", "Ti", "Ti", "Ti", "Ti", "Ti", "O", "O", "O", "O", "O", "O", "O", "O", "O", "O", "O", "O", "N", "N", "N", "N", "N", "N", "Ti", "Ti", "Ti", "Ti", "Ti", "Ti", "N", "Ti", "Ti", "Ti", "Ti", "Ti", "Ti", "N", "N", "Cl", "Cl", "Cl", "Cl", "Cl", "Cl", "Cl", "Cl", "Cl", "N", "N", "N", "N", "N", "N", "Ti", "Ti", "Ti", "Ti", "Ti", "Ti", "N", "Ti", "Ti", "Ti", "Ti", "Ti", "Ti", "N", "N", "Cl", "Cl", "Cl", "Cl", "Cl", "Cl", "Cl", "Cl", "Cl"], "positions": [[-1.725, 2.987, 2.95], [-1.725, 5.974, 2.95], [-4.312, 7.468, 2.95], [0.862, 1.494, 2.95], [0.862, 4.481, 2.95], [3.449, 0.0, 2.95], [3.449, 2.987, 2.95], [3.449, 5.974, 2.95], [0.862, 7.468, 2.95], [6.036, 1.494, 2.95], [6.036, 4.481, 2.95], [8.623, 0.0, 2.95], [0.0, 2.987, 4.17], [0.0, 5.974, 4.17], [-2.587, 7.468, 4.17], [2.587, 1.494, 4.17], [2.587, 4.481, 4.17], [5.174, 0.0, 4.17], [5.174, 2.987, 4.17], [5.174, 5.974, 4.17], [2.587, 7.468, 4.17], [7.761, 1.494, 4.17], [-2.587, 4.481, 4.17], [0.0, 0.0, 4.17], [-0.862, 1.494, 5.389], [-0.862, 4.481, 5.389], [-3.449, 5.974, 5.389], [1.725, 0.0, 5.389], [1.725, 2.987, 5.389], [-0.862, 7.468, 5.389], [4.312, 1.494, 5.389], [4.312, 4.481, 5.389], [1.725, 5.974, 5.389], [6.898, 0.0, 5.389], [6.898, 2.987, 5.389], [4.312, 7.468, 5.389], [6.898, 2.987, 2.0], [6.898, 0.0, 2.0], [4.312, 7.468, 2.0], [4.312, 4.481, 2.0], [4.312, 1.494, 2.0], [1.725, 5.974, 2.0], [1.725, 2.987, 2.0], [1.725, 0.0, 2.0], [-0.862, 7.468, 2.0], [-0.862, 4.481, 2.0], [-0.862, 1.494, 2.0], [-3.449, 5.974, 2.0], [0.853, 1.511, 6.571], [0.862, 4.466, 6.616], [3.435, 3.002, 6.64], [6.082, 1.482, 6.689], [6.046, 4.471, 6.679], [-1.726, 3.02, 6.622], [5.218, 9.09, 7.819], [-0.014, 2.954, 7.753], [2.551, 1.475, 7.663], [-0.069, 8.963, 7.732], [5.149, 2.941, 7.701], [7.95, 1.537, 7.823], [-0.688, 1.644, 9.201], [-3.786, 7.788, 10.483], [1.234, 1.902, 10.06], [8.184, 1.123, 13.74], [5.891, 8.337, 13.155], [10.763, 2.347, 12.578], [9.227, 0.644, 10.931], [11.18, 0.546, 11.494], [3.502, 11.11, 12.1], [4.073, 1.381, 9.535], [1.693, 11.939, 9.617], [10.434, 1.229, 14.676], [6.9, 0.008, 9.556], [12.783, 3.194, 11.681], [3.381, 7.959, 12.639], [6.14, 0.367, 14.264], [10.673, 4.388, 13.863], [7.881, 2.798, 15.333], [-1.733, 5.992, 6.571], [-1.725, 8.947, 6.616], [0.848, 7.483, 6.64], [3.496, 5.962, 6.689], [3.459, 8.952, 6.679], [-4.313, 7.5, 6.622], [2.632, 13.571, 7.819], [-2.601, 7.434, 7.753], [-0.035, 5.955, 7.663], [-2.656, 13.443, 7.732], [2.562, 7.422, 7.701], [5.363, 6.018, 7.823], [-3.275, 6.125, 9.201], [-6.372, 12.269, 10.483], [-1.352, 6.383, 10.06], [5.597, 5.603, 13.74], [3.305, 12.817, 13.155], [8.177, 6.828, 12.578], [6.64, 5.125, 10.931], [8.593, 5.027, 11.494], [0.916, 15.59, 12.1], [1.486, 5.861, 9.535], [-0.894, 16.42, 9.616], [7.847, 5.709, 14.676], [4.313, 4.488, 9.556], [10.196, 7.674, 11.681], [0.794, 12.439, 12.639], [3.553, 4.847, 14.264], [8.087, 8.869, 13.863], [5.294, 7.279, 15.333]], "held_atoms": [0, 1, 2, 3, 4, 5, 6, 7, 8, 9, 10, 11, 12, 13, 14, 15, 16, 17, 18, 19, 20, 21, 22, 23, 24, 25, 26, 27, 28, 29, 30, 31, 32, 33, 34, 35, 36, 37, 38, 39, 40, 41, 42, 43, 44, 45, 46, 47], "kicked_atoms": [75], "direction_of_the_kick": [0, 0, 1], "moves_of_over_0.2_Å_by_the_end_of_the_trial_at_6.037_eV": {"Ti 63": [-0.06, -0.26, 0.85], "Cl 71": [0.01, 0.07, 0.19], "Cl 74": [-0.27, 0.15, 0.21], "Cl 75": [1.93, -0.1, 5.21], "Cl 77": [-0.49, -0.03, 0.34]}}, "run_times": ["r²SCAN relaxation in VASP (108 atoms): 5,085 s on 32 vCPUs (Intel Xeon).", "single point in VASP (r²SCAN), 5 runs (107 to 108 atoms): 1,140 to 7,258 s each on 32 vCPUs (AMD EPYC, Intel Xeon).", "single points of a free atom or molecule in VASP, in several spin states (r²SCAN) (1 atoms): 31 s on 16 vCPUs (AMD EPYC).", "a leg of a r²SCAN trajectory in VASP, 15 runs (108 atoms): 4,642 to 22,324 s each on 32 vCPUs (AMD EPYC, Intel Xeon).", "a leg of a trajectory in VASP, with no result as it passed its time limit: 28,804 s on 32 vCPUs (AMD EPYC).", "a leg of a r²SCAN trajectory in VASP (108 atoms): 13,765 s on 60 vCPUs (AMD EPYC).", "single points in VASP (r²SCAN, r²SCAN+rVV10, PBEsol, RPBE), 2 runs (107 to 108 atoms): 1,745 to 2,995 s each on 32 vCPUs (AMD EPYC).", "single points of a free atom or molecule in VASP, in several spin states (r²SCAN, r²SCAN+rVV10, PBEsol, RPBE) (1 atoms): 41 s on 16 vCPUs (AMD EPYC).", "r²SCAN single point in VASP, with Bader's charges by critic2 (108 atoms): 1,546 s on 32 vCPUs (AMD EPYC)."]}